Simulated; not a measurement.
{"formula": "InAs", "crystal": "InAs", "space_group": "F-43m", "property": "how much a point defect lowers the lattice thermal conductivity", "of": {"defect": "Mg between the atoms", "charge": 2, "unpaired_electrons": 0, "masses_amu": {"Mg": 24.3}, "1e20_per_cm3_as_percent_of_the_atoms": 0.29}, "series": ["Defects between the atoms in InAs, at a charge of +2, as scatterers of heat", "Mg between the atoms in InAs, at each charge, as a scatterer of heat", "Mg between the atoms in different crystals, at a charge of +2, as a scatterer of heat"], "method": {"programs": "VASP 6.6.1 for the forces, phono3py 4.13 for three-phonon scattering and the Boltzmann equation, FourPhonon 1.3 for four-phonon scattering, and our own scripts for the sum over the three lowest branches, isotope scattering (by Tamura's formula), relaxations, force constants and T-matrix", "steps": ["The defect's spin and starting structure were taken from a separate search of ours in VASP, among several structures. By that search's energies in r²SCAN+rVV10, set against HSE06's band edges, this is its stable charge for Fermi levels from 0 to 0.42 eV above the valence-band top, in a gap of 0.43 eV.", "It was relaxed in r²SCAN in supercells of 64 and 216 sites, and from r²SCAN's structure in HSE06 and in PBEsol in 64, each at that method's own lattice constants, in a uniform background charge. Since one k-point can distort a defect in the small supercell, r²SCAN relaxed it there with 4 symmetric ones, and the force that one alone then leaves was taken out of the other two methods' relaxations. Its distances and stretching constants are given for the large supercell in r²SCAN, and for the small one in the other two.", "In each of those, force constants were calculated for the guest and its first neighbours, and for any far-moved or spin-bearing atoms and their neighbours, by moves of ±0.02 Å, with symmetry used for equivalent atoms. HSE06 and PBEsol take the change from the small supercell to the large one from r²SCAN. Further out, to about 12 Å, the change in the force constants comes from the defect's strain and the pure crystal's third-order constants.", "Each phonon's rate of scattering is the T-matrix's, which holds to all orders for one defect in an endless crystal (after Mingo and others, 2010). It's averaged over the defect's orientations, multiplied by the concentration, and added to the phonon's other rates. A rate that is given for a frequency is a weighted mean over the phonons within about 12% of it, each scaled to it as the fourth power (or within about 20% and as the square, for the pure crystal's). So near a sharp resonance it can be far from the rate at that very frequency. Mass and bonds interfere, so their separate parts don't add up to the whole. A resonance here is a frequency at which one scattering channel's phase shift rises through an odd multiple of π/2, where that channel scatters as strongly as it can. It may be sharp or very broad, and is counted only if the shift goes on by at least 0.1π before it falls back. The shifts are found with the crystal's spectrum smoothed over about 0.2% of its highest frequency, so a resonance that needs a sharper feature of that spectrum, such as a flat band's edge, isn't counted. In 200 tests on coarser grids of frequencies and wavevectors, 96% gave the same result within 3%. In the others the lowest resonance moved by up to 60%, or was found on only one grid.", "The pure crystal was relaxed in each method, at 0 K and with no thermal expansion. HSE06's was relaxed in r²SCAN with the hybrid's change in the forces and stress added, as found in a supercell of 64 atoms.", "Its harmonic force constants come from moving each atom by ±0.02 Å, in r²SCAN in a supercell of 216 atoms. HSE06's and PBEsol's are those, plus the method's own difference from r²SCAN in 64 atoms. Each supercell has one k-point, away from Γ, and a cutoff of 420 eV. The host's In has its d shell in the PAW core. The dipoles' long-range part has VASP's Born charges in PBEsol, and the electronic permittivity in HSE06 from our DFT code. It's multiplied by 1.01 in HSE06 and 0.86 in PBEsol, as fitted to their distant force constants.", "Its third- and fourth-order constants were fitted to the forces in small, randomly shaken supercells, in r²SCAN and in PBEsol. HSE06 has no fit of its own. It takes r²SCAN's, with the third order multiplied by 1.03, the ratio of the two methods' cubic forces in one shaken supercell.", "The conductivity is the lattice's alone, with three-phonon, four-phonon and natural isotope scattering, and is a mean over directions unless one is named. Relaxation times were summed over a mesh of 29,791 wavevectors, except in the three lowest branches, which our own script summed over 6,000 distinct ones that crowd towards Γ. There the three- and four-phonon rates are interpolated, with the three-phonon ones near Γ calculated on meshes two and four times as fine. For longer waves than were calculated, both are taken to fall as the square of the frequency. What the full solution of the Boltzmann equation adds to the relaxation times' result was taken from a mesh of 9,261 wavevectors, and the tunnelling between branches was added."], "known_error": "This method missed our pass mark against measurements at 300 K. For 11 impurities that give few free carriers, r²SCAN's added thermal resistivity is typically off by a factor of 1.6, either way, where the mark was 1.5. The worst three are off by 2.5 to 3, and the conductivity itself typically by 22%. Of 21 pairs of their samples that differ clearly, 15 are in the right order. A twelfth impurity gave no result. No interstitial is in that check. It's much worse for dopants that give free carriers. For five in Si, 3C-SiC and GaN, the measured added resistivity is typically four times r²SCAN's, and can be far more, probably because the carriers' own scattering is left out. So these values aren't those of a crystal with that many free carriers. The change in the force constants is cut off beyond the nearest atoms, in every method alike. Against r²SCAN's own forces for a frozen sound wave, on ten dopants, that put the bonds' part of the scattering off by about 10% in the middle of the acoustic band, and by a typical factor of 1.5 (2.7 at worst) at the lowest frequencies tested, either way. Against published calculations of 12 defects, r²SCAN's added resistivity is within 40% for nine. For three shallow dopants it's about two to four times smaller than theirs, which we haven't explained."}, "results": {"r²SCAN": {"mean_conductivity_at_300_K_without_free_carriers_W_per_m_K": {"pure": 25.3, "1e17 per cm³": 25.3, "1e18 per cm³": 25.2, "1e19 per cm³": 23.9, "1e20 per cm³": 18.0, "1e21 per cm³": 9.92}, "defects_per_cm3_that_lower_it_by": {"a tenth": 2e+19, "half": 4.2e+20}, "with_1e20_defects_per_cm3": {"fall_at_300_K_percent": 29, "added_thermal_resistivity_at_300_K_m_K_per_kW": 16, "conductivity_at_300_K_with_part_of_the_scattering_W_per_m_K": {"the change of the bonds alone, as if the guest had no mass": 18.2}, "other_conductivities_W_per_m_K": {"at 200 K": {"pure": 42.9, "with_defects": 26.7}, "at 400 K": {"pure": 17.5, "with_defects": 13.5}, "at 600 K": {"pure": 10.3, "with_defects": 8.75}, "with boundaries that limit free paths to 20 nm, at 300 K": {"pure": 3.37, "with_defects": 2.59}, "with boundaries that limit free paths to 100 nm, at 300 K": {"pure": 7.73, "with_defects": 5.3}, "with boundaries that limit free paths to 1000 nm, at 300 K": {"pure": 16.4, "with_defects": 10.8}}, "below_which_half_of_the_heat_is_carried_by_relaxation_times_at_300_K": {"frequency_THz": {"pure": 1.1}, "free_path_nm": {"pure": 420}}, "mean_scattering_rates_of_phonons_at_300_K_per_ns": {"0.5 THz": {"by_the_defects": 0.036, "by_their_bonds_alone": 0.033, "in_the_pure_crystal": 2.8}, "1 THz": {"by_the_defects": 1.6, "by_their_bonds_alone": 1.5, "in_the_pure_crystal": 5.0}, "1.5 THz": {"by_the_defects": 38, "by_their_bonds_alone": 38, "in_the_pure_crystal": 29}, "2 THz": {"by_the_defects": 77, "by_their_bonds_alone": 77, "in_the_pure_crystal": 100}}}, "lowest_resonance": {"frequency_THz": 2.3}, "the_guest's_neighbours": [{"to": "4 As", "distance_Å": 2.65, "stretching_constant_eV_per_Å2": 2.7}, {"to": "6 In", "distance_Å": 3.21, "stretching_constant_eV_per_Å2": 1.4}], "principal_stiffnesses_against_moving_that_atom_alone_eV_per_Å2": {"Mg": [5.1, 5.1, 5.1]}}, "HSE06": {"mean_conductivity_at_300_K_without_free_carriers_W_per_m_K": {"pure": 28.4, "1e17 per cm³": 28.4, "1e18 per cm³": 28.2, "1e19 per cm³": 26.8, "1e20 per cm³": 20.1, "1e21 per cm³": 10.9}, "defects_per_cm3_that_lower_it_by": {"a tenth": 2e+19, "half": 4e+20}, "with_1e20_defects_per_cm3": {"fall_at_300_K_percent": 29, "added_thermal_resistivity_at_300_K_m_K_per_kW": 14, "conductivity_at_300_K_with_part_of_the_scattering_W_per_m_K": {"the change of the bonds alone, as if the guest had no mass": 20.4}, "other_conductivities_W_per_m_K": {"at 200 K": {"pure": 47.7, "with_defects": 29.7}, "at 400 K": {"pure": 19.9, "with_defects": 15.2}, "at 600 K": {"pure": 11.9, "with_defects": 9.94}, "with boundaries that limit free paths to 20 nm, at 300 K": {"pure": 3.5, "with_defects": 2.68}, "with boundaries that limit free paths to 100 nm, at 300 K": {"pure": 8.21, "with_defects": 5.61}, "with boundaries that limit free paths to 1000 nm, at 300 K": {"pure": 18.0, "with_defects": 11.8}}, "below_which_half_of_the_heat_is_carried_by_relaxation_times_at_300_K": {"frequency_THz": {"pure": 1.1}, "free_path_nm": {"pure": 470}}, "mean_scattering_rates_of_phonons_at_300_K_per_ns": {"0.5 THz": {"by_the_defects": 0.03, "by_their_bonds_alone": 0.027, "in_the_pure_crystal": 2.5}, "1 THz": {"by_the_defects": 1.2, "by_their_bonds_alone": 1.1, "in_the_pure_crystal": 4.1}, "1.5 THz": {"by_the_defects": 31, "by_their_bonds_alone": 30, "in_the_pure_crystal": 23}, "2 THz": {"by_the_defects": 76, "by_their_bonds_alone": 76, "in_the_pure_crystal": 88}}}, "lowest_resonance": {"frequency_THz": 2.4}, "the_guest's_neighbours": [{"to": "4 As", "distance_Å": 2.64, "stretching_constant_eV_per_Å2": 2.7}, {"to": "6 In", "distance_Å": 3.18, "stretching_constant_eV_per_Å2": 1.5}], "principal_stiffnesses_against_moving_that_atom_alone_eV_per_Å2": {"Mg": [5.2, 5.2, 5.2]}}, "PBEsol": {"mean_conductivity_at_300_K_without_free_carriers_W_per_m_K": {"pure": 21.6, "1e17 per cm³": 21.5, "1e18 per cm³": 21.4, "1e19 per cm³": 20.3, "1e20 per cm³": 15.3, "1e21 per cm³": 8.7}, "defects_per_cm3_that_lower_it_by": {"a tenth": 1.9e+19, "half": 4.5e+20}, "with_1e20_defects_per_cm3": {"fall_at_300_K_percent": 29, "added_thermal_resistivity_at_300_K_m_K_per_kW": 19, "conductivity_at_300_K_with_part_of_the_scattering_W_per_m_K": {"the change of the bonds alone, as if the guest had no mass": 15.5}, "other_conductivities_W_per_m_K": {"at 200 K": {"pure": 37.1, "with_defects": 23.0}, "at 400 K": {"pure": 14.6, "with_defects": 11.3}, "at 600 K": {"pure": 8.51, "with_defects": 7.24}, "with boundaries that limit free paths to 20 nm, at 300 K": {"pure": 3.21, "with_defects": 2.43}, "with boundaries that limit free paths to 100 nm, at 300 K": {"pure": 7.06, "with_defects": 4.76}, "with boundaries that limit free paths to 1000 nm, at 300 K": {"pure": 14.2, "with_defects": 9.31}}, "below_which_half_of_the_heat_is_carried_by_relaxation_times_at_300_K": {"frequency_THz": {"pure": 1.0}, "free_path_nm": {"pure": 360}}, "mean_scattering_rates_of_phonons_at_300_K_per_ns": {"0.5 THz": {"by_the_defects": 0.048, "by_their_bonds_alone": 0.044, "in_the_pure_crystal": 3.2}, "1 THz": {"by_the_defects": 3.0, "by_their_bonds_alone": 2.7, "in_the_pure_crystal": 7.5}, "1.5 THz": {"by_the_defects": 55, "by_their_bonds_alone": 55, "in_the_pure_crystal": 40}, "2 THz": {"by_the_defects": 75, "by_their_bonds_alone": 75, "in_the_pure_crystal": 110}}}, "lowest_resonance": {"frequency_THz": 2.2}, "the_guest's_neighbours": [{"to": "4 As", "distance_Å": 2.66, "stretching_constant_eV_per_Å2": 2.6}, {"to": "6 In", "distance_Å": 3.19, "stretching_constant_eV_per_Å2": 1.4}], "principal_stiffnesses_against_moving_that_atom_alone_eV_per_Å2": {"Mg": [4.9, 4.9, 4.9]}}}, "agreement": "At 300 K, 1e20 of these defects per cm³ lower the mean conductivity by 29% in r²SCAN, 29% in HSE06 and 29% in PBEsol. So the methods roughly agree on the added resistivity, whose largest value is 1.31 times the smallest. The lowest resonance is at 2.3 THz in r²SCAN, 2.4 THz in HSE06 and 2.2 THz in PBEsol.", "structure": {"host": {"cell_in_Å": {"r²SCAN": {"a": 6.131}, "HSE06": {"a": 6.109}, "PBEsol": {"a": 6.123}}, "sites_in_r²SCAN": [["In", "4a", 0.0, 0.0, 0.0], ["As", "4c", 0.25, 0.25, 0.25]], "starting_structure": "a measured one from the Crystallography Open Database"}, "the_guest's_place_in_r²SCAN_as_fractions_of_the_cell": [0.0, 0.0, 0.5], "nearby_atoms_in_r²SCAN_in_Å_from_the_guest_with_x_along_a_and_y_in_the_plane_of_a_and_b": [["Mg", 0.0, 0.0, 0.0], ["As", -1.53, 1.53, 1.53], ["As", 1.53, -1.53, 1.53], ["As", -1.53, -1.53, -1.53], ["As", 1.53, 1.53, -1.53], ["In", 0.0, 0.0, 3.21], ["In", -3.21, 0.0, 0.0], ["In", 0.0, 3.21, 0.0], ["In", 0.0, -3.21, 0.0], ["In", 3.21, 0.0, 0.0], ["In", 0.0, 0.0, -3.21]]}, "notes": {"on all the methods": ["These values are for this defect alone, spread at random, with no clusters or precipitates. The higher concentrations may be far more than the crystal can dissolve.", "A charged defect comes with free carriers or with other defects that balance its charge, and their own scattering is left out, as is any heat that carriers conduct. For a shallow dopant, the free carriers can scatter more than the dopant does.", "The charge's pull on the ions is included only within the supercell. In 16 tests in r²SCAN, carrying it on to 11 Å by Coulomb's law typically raised the added resistivity by about 10% (from −4 to +21%), so it's probably a little low here, unless other charges screen that pull. The rates at the lowest frequencies typically rose by half, and at most nearly threefold, while some others fell. In 56 more tests it moved the lowest resonance by over 10% in about a tenth, and at most by a factor of two.", "Spin–orbit coupling is left out.", "In r²SCAN, the added resistivity at 1e20 per cm³ changes by 1.7% without the finest mesh of wavevectors, by relaxation times.", "The pure crystal's band gap closes, or nearly so, at Γ in r²SCAN and PBEsol. The supercells' k-points avoid Γ, and have a gap.", "The pure crystal's own force constants and scattering rates were calculated once beforehand, in 125 core-hours, which the runs below leave out.", "VASP prints its BRMIX warning once in a charged cell's first, rough run, since that starts from neutral atoms' density. That one is harmless."]}, "run_times": ["r²SCAN relaxation in VASP, 7 runs (65 to 217 atoms): 404 to 1,716 s each on 32 vCPUs (AMD EPYC).", "r²SCAN relaxation in VASP (65 atoms): 88 s on 16 vCPUs (AMD EPYC).", "r²SCAN force constants in VASP (65 atoms): 778 s on 16 vCPUs (AMD EPYC).", "the change in the force constants, and the supercell's stability, 4 runs: 2 s each on 4 vCPUs (AMD EPYC).", "r²SCAN force constants in VASP, 3 runs (217 atoms): 1,458 to 2,467 s each on 32 vCPUs (AMD EPYC, Intel Xeon).", "the T-matrix, and the Boltzmann equation in phono3py, 3 runs: 278 to 288 s each on 16 vCPUs (AMD EPYC, Intel Xeon).", "the scattering's phase shifts, for any resonances, 3 runs: 62 to 103 s each on 16 vCPUs (AMD EPYC).", "HSE06 relaxation in VASP (65 atoms): 556 s on 16 vCPUs (AMD EPYC).", "HSE06 force constants in VASP (65 atoms): 2,985 s on 16 vCPUs (AMD EPYC).", "PBEsol relaxation in VASP (65 atoms): 82 s on 16 vCPUs (AMD EPYC).", "PBEsol force constants in VASP (65 atoms): 290 s on 16 vCPUs (AMD EPYC)."]}